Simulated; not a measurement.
{"formula": "Mg3N2", "space_group": "Ia-3", "property": "point defect", "of": {"defect": "Mg vacancy"}, "method": {"name": "HSE06 supercell at one k-point, with the atoms held where r²SCAN left them after a search in PBEsol, and corrected for its size", "program": "VASP 6.6.1, with our DFT code for the band gap and the permittivities, and pydefect 0.10.1 for the correction", "known_error": "This sort of defect wasn't checked systematically, but donors' levels deeper than 0.1 eV were 0.3 eV from measured ones on average, and anion vacancies' 0.5 eV; it binds localised holes less deeply than our study in r²SCAN, by up to 2 eV in the widest gaps."}, "notes": ["Each charge's spin was chosen at a k-point that splits degenerate levels, and in PBEsol unless another came close there, so a higher one may be the true one. Only the nearest neighbours are listed, so longer bonds may be left out.", "The remaining notes are on the crystal's structure and ground state.", "The gap in r²SCAN is typically 20 to 30% too narrow, by our tests."], "caution": "Some of these results are doubtful; see the notes after them.", "values": {"host_band_gap_eV": 2.75, "stable_charges": [4, 3, 0, -1, -2], "further_charges_may_be_stable": true, "transition_levels": [{"charges": "+4/+3", "above_valence_band_eV": 0.2, "below_conduction_band_eV": 2.55}, {"charges": "+3/0", "above_valence_band_eV": 0.66, "below_conduction_band_eV": 2.09}, {"charges": "0/-1", "above_valence_band_eV": 1.05, "below_conduction_band_eV": 1.71}, {"charges": "-1/-2", "above_valence_band_eV": 1.47, "below_conduction_band_eV": 1.29}]}, "structure": {"cell": {"a": 9.932}, "sites": [["Mg", "48e", 0.0978, 0.139, 0.6323], ["N", "8a", 0, 0, 0], ["N", "24d", 0.2808, 0, 0.25]], "relaxed_in": "r²SCAN", "starting_structure": "a calculated one from the Materials Project"}, "ground_state": {"method": "r²SCAN", "program": "our DFT code", "energy_above_hull_meV_per_atom": 0, "magnetic_order": "none"}, "notes_on_the_results": {"notes": ["Charges from +4 to −2 were calculated, in a supercell of 80 atoms whose images lie 9.9 Å apart. There, at one mean-value k-point, away from Γ, VASP relaxed 52 defect structures with PBEsol, and then, with r²SCAN, the best at each charge that the defect held. A relaxation stops, often at its first step in the second functional, once it is predicted to gain under 4 meV more in the first or 8 meV in the second, and that gain is counted. One that runs out of steps may have up to 50 meV left. The size correction (after Kumagai and Oba) uses a static permittivity of 9.7.", "VASP then ran HSE06 on eight of the defect's structures and on the perfect cell, with the atoms held. Those are the states that were stable in r²SCAN or might become so, and the hybrid hasn't tested any other charge. The valence-band top is the perfect cell's highest level, moved by r²SCAN's step from its k-point to the true top, and the gap of 2.8 eV is HSE06's by our DFT code.", "As the Fermi level rises through the gap, the defect's charge goes from +4 to +3, then 0, then −1, then −2. (+4/+3) lies 0.20 eV above the valence-band top and 2.55 eV below the conduction-band bottom. (+3/0) lies 0.66 eV above the valence-band top and 2.09 eV below the conduction-band bottom. It takes more than one electron at once (negative U), and there the charge +2 lies 0.35 eV higher and +1 lies 0.07 eV higher. (0/−1) lies 1.05 eV above the valence-band top and 1.71 eV below the conduction-band bottom. (−1/−2) lies 1.47 eV above the valence-band top and 1.29 eV below the conduction-band bottom.", "Counting from the valence-band top, the study from r²SCAN's energies, in the same gap, has (+4/+3) at 0.25 eV; (+3/+1) at 0.40 eV; (+1/0) at 0.70 eV; (0/−1) unsettled at 1.15 eV; (−1/−2) at 1.66 eV. That study's energy at a charge of −1 isn't plain r²SCAN's, whose self-interaction tends to spread a carrier. The trapped hole's energy is taken from its orbital, as calculated in the same structure without that carrier. Not all of that study's levels are settled.", "At a charge of −2, its 4 nearest N (at first 2.08 to 2.17 Å away) move about 0.2 Å outwards. At a charge of −1, with one unpaired electron and 69% of the atoms' spin on one N, its 4 nearest N (at first 2.08 to 2.17 Å away) move about 0.15 Å outwards. At a charge of 0, with two unpaired electrons and 70% of the atoms' spin on two N, its 4 nearest N (at first 2.08 to 2.17 Å away) move about 0.15 Å outwards. At a charge of +3, with one unpaired electron, one N atom nearby moves 2.6 Å, into the empty site, and then has 2 N at 1.31 to 1.38 Å. At a charge of +4, one N atom nearby moves 2.4 Å, into the empty site, and then has 2 N at 1.31 to 1.36 Å.", "At a charge of +2, HSE06 leaves a force of 1.4 eV/Å, net of any in the perfect cell, on an atom of a localised state that misses being stable by 0.35 eV, so that state might gain up to some tenths of an eV by relaxing. With self-interaction taken out, the study in r²SCAN traps a hole 1.66 eV from the valence-band top, at a charge of −1. Methods can differ by half an eV or more on such a carrier, even on one structure.", "At a charge of 0 or above, the vacancy's holes can bond the anions around it in many ways. So further starting structures brought those anions together, or moved one towards the empty site. The most promising new structures, if any, were also relaxed in r²SCAN, and count where it finds them clearly lower. A still lower one isn't ruled out. That near the valence-band top, and at so high a charge, (+4/+3) may not lie in the gap at all, given the error of the correction for the cell's size.", "HSE06 often makes so wide a gap too narrow, by a few tenths of an eV or, in the widest, by over 2 eV, so levels may lie further from one edge or both than is given, and one just inside the true gap may be missed."]}, "run_times": {"this_property": ["Our DFT code, r²SCAN single point (40 atoms, 3×3×3 k-mesh): 6 s on 4 vCPUs (Intel Xeon).", "Our DFT code, HSE06 single point with band energies (40 atoms, 3×3×3 k-mesh, bands at 1 k-point): 51 s on 16 vCPUs (AMD EPYC).", "Our DFT code, r²SCAN single point with band energies (40 atoms, 32 k-points, bands at 4 k-points): 11 s on 4 vCPUs (Intel Xeon).", "Our DFT code, r²SCAN DFPT Γ-point phonons, permittivity and Born charges with their ground state (40 atoms, 32 k-points, further k-points of its own for the field's response): 98 s on 16 vCPUs (AMD EPYC).", "pydefect, finite-size charge corrections, 64 runs: 2 to 6 s each on 4 vCPUs, summing to 3.0 min.", "Its runs, timed or not, include those on the perfect crystal, and the semilocal search for the defect's structures."]}}